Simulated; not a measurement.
{"material": "monolayer Bi₂Te₃ on W(100)", "family": "contacts to monolayer semiconductors", "design": {"channel": "Bi2Te3", "contact": "W", "face": "(100)"}, "system": "monolayer Bi₂Te₃ on W(100)", "channel": "Bi₂Te₃", "contact": "W", "contact_structure": "bcc", "contact_face": "(100)", "method": "One unstrained sheet on a slab of the contact, relaxed in r²SCAN+rVV10 by our DFT code, with 0.1 eV of Gaussian smearing, from a structure that the learned potential PET-MAD had chosen and relaxed. The Fermi level and the electrostatic potential are from r²SCAN+rVV10 single points in our DFT code. The work of separation is from r²SCAN+rVV10 single points on the whole and its two parts, in our DFT code. The free sheet's HSE06 band edges, from our DFT code, with spin–orbit shifts from HSE06 runs with and without the coupling in our DFT code, are placed by the electrostatic potential at the sheet's innermost atoms. The values are the cells' weighted mean. The check against measurements used spin–orbit shifts from r²SCAN+rVV10 in VASP, and wasn't repeated with the shifts that are used here.", "check_against_measurements": {"summary": "Against published spectra of 18 monolayers on clean conductors (such as those of Bruix et al.), hole barriers were 0.20 eV off (root mean square, and 0.64 at worst), and the change from one channel to another 0.13 eV off, while three monolayer transistors' electron barriers (Xing et al. and Liu et al.) were 0.16 to 0.63 eV under the calculated ones. The change from one contact to another is much less sure: in those spectra it was 0.23 eV off, no better than predicting no change (0.20), and in devices, mostly of thicker flakes that were calculated as one sheet, it was 0.34 eV off against 0.42, a gain that rests on one laboratory's series, with only 5 of 14 large calculated changes measured at half their size or more. One more measured contact gave no result, as its relaxation didn't settle. A later comparison, with one spectrum each of MoSSe, WSSe, PtTe₂, phosphorene, arsenene and PbI₂ (such as that of Sakano et al.), was worse: their hole barriers were 0.38 eV off (0.73 for phosphorene), and a change of channel 0.41 eV, against 0.73 for predicting none. Beyond those, only the dichalcogenides of Mo and W, PtSe₂, InSe and GaSe were compared. The other properties, the metallic compounds and most of the other contacts weren't.", "properties": {"electron barrier": {"bar": "missed, with an error of 0.23 eV in a change of contact in spectra, against 0.20 for predicting no change, though it met the bar in devices and, over all the spectra, for a change of channel", "least_change_taken_as_resolved": "0.45 eV"}, "hole barrier": {"bar": "missed, with an error of 0.23 eV in a change of contact in spectra, against 0.20 for predicting no change, though it met the bar in devices and, over all the spectra, for a change of channel", "least_change_taken_as_resolved": "0.45 eV"}}, "failed": {"a barrier's change between two contacts, against spectra": "an error in a change of 0.23 eV, against a bar of 0.40 and 0.20 for predicting no change, though it beat that against devices"}}, "limits": "This is an ideal, clean and static contact to an undoped sheet, unlike a metal that is evaporated straight onto one. The free sheet's edges are moved rigidly, which leaves out the contact's screening of the gap and the mixing of their states. Barriers read from transistors can be far lower. Only pure Fe, Co and Ni have spin, and no charge density wave is looked for, though a contact's free top layer can relax into one. The sheet can shift one thin slab's work function by up to about 0.3 eV.", "caution": "Some of these results are doubtful; see the notes after them.", "definitions": "The electron barrier is the sheet's conduction edge less the Fermi level, and the hole barrier the Fermi level less its valence edge. The spacing is between the two facing planes of atoms. The work of separation parts the two without letting either relax.", "free_sheet": {"structure": "quintuple layer", "lattice_A": [4.372, 4.372], "ionisation_energy_eV": 5.577, "electron_affinity_eV": 5.139}, "values": {"electron_barrier_eV": -0.859, "hole_barrier_eV": 1.297, "work_function_of_slab_underside_eV": 4.205, "vacuum_level_change_on_adding_sheet_eV": 0.234, "rigid_work_of_separation_J_per_m2": 4.01, "spacing_between_outer_planes_A": 1.856}, "cells": [{"contact_thickness": "6 planes", "contact_strains": [0.0163, -0.0221], "area_A2": 49.66, "weight": 0.5, "values": {"electron_barrier_eV": -0.87, "hole_barrier_eV": 1.307, "work_function_of_slab_underside_eV": 4.203, "vacuum_level_change_on_adding_sheet_eV": 0.223, "rigid_work_of_separation_J_per_m2": 4.019, "spacing_between_outer_planes_A": 1.85}, "largest_force_eV_per_A": 0.014, "structure_from_learned_potential": {"cell_A": [[4.372, 0.0, 0.0], [-2.186, 11.359, 0.0], [0.0, 0.0, 31.919]], "symbols": ["Bi", "Bi", "Te", "Te", "Te", "Bi", "Bi", "Te", "Te", "Te", "Bi", "Bi", "Te", "Te", "Te", "W", "W", "W", "W", "W", "W", "W", "W", "W", "W", "W", "W", "W", "W", "W", "W", "W", "W", "W", "W", "W", "W", "W", "W", "W", "W", "W", "W", "W", "W"], "positions_A": [[2.178, 13.576, 23.331], [2.179, 15.977, 19.436], [4.364, 14.503, 20.854], [2.184, 13.312, 16.652], [2.167, 16.032, 24.919], [4.356, 17.294, 23.07], [4.377, 20.425, 18.928], [6.539, 18.486, 21.04], [4.37, 16.021, 16.624], [4.358, 19.731, 24.762], [2.174, 21.074, 22.965], [2.187, 21.938, 17.227], [4.36, 22.386, 21.057], [2.188, 18.753, 16.661], [2.174, 23.508, 24.847], [2.187, 2.445, 14.824], [0.001, 0.032, 14.702], [2.186, 6.733, 14.773], [-0.001, 4.356, 14.808], [0.001, 9.149, 14.669], [2.187, 0.029, 13.252], [2.187, 9.088, 13.245], [2.185, 4.552, 13.218], [0.0, 2.262, 13.211], [0.0, 6.796, 13.256], [0.0, 9.087, 11.605], [2.186, 6.815, 11.605], [2.186, 2.272, 11.605], [2.186, 11.359, 11.605], [0.0, 4.544, 11.605], [0.0, 6.815, 10.074], [2.186, 4.544, 10.074], [0.0, 11.359, 10.074], [2.186, 9.087, 10.074], [0.0, 2.272, 10.074], [0.0, 4.544, 8.399], [2.186, 2.272, 8.399], [0.0, 9.087, 8.399], [2.186, 6.815, 8.399], [0.0, 0.0, 8.399], [0.0, 2.272, 7.0], [0.0, 11.359, 7.0], [0.0, 6.815, 7.0], [2.186, 4.544, 7.0], [2.186, 9.087, 7.0]]}, "structure_after_dft": {"cell_A": [[4.372, 0.0, 0.0], [-2.186, 11.359, 0.0], [0.0, 0.0, 31.919]], "symbols": ["Bi", "Bi", "Te", "Te", "Te", "Bi", "Bi", "Te", "Te", "Te", "Bi", "Bi", "Te", "Te", "Te", "W", "W", "W", "W", "W", "W", "W", "W", "W", "W", "W", "W", "W", "W", "W", "W", "W", "W", "W", "W", "W", "W", "W", "W", "W", "W", "W", "W", "W", "W"], "positions_A": [[2.179, 13.521, 23.144], [2.181, 15.887, 19.306], [4.366, 14.481, 20.772], [2.185, 13.384, 16.649], [2.176, 16.005, 24.681], [4.364, 17.289, 22.859], [4.366, 20.401, 18.795], [6.548, 18.465, 20.834], [4.372, 16.014, 16.623], [4.364, 19.713, 24.562], [2.178, 21.068, 22.788], [2.18, 22.054, 17.11], [4.364, 22.39, 20.897], [2.186, 18.697, 16.644], [2.179, 23.472, 24.667], [2.188, 2.448, 14.84], [-0.002, 0.028, 14.76], [2.184, 6.724, 14.796], [0.0, 4.394, 14.838], [0.001, 9.131, 14.709], [2.186, 0.022, 13.296], [2.186, 9.088, 13.284], [2.186, 4.542, 13.266], [0.001, 2.254, 13.275], [-0.0, 6.797, 13.286], [0.0, 9.087, 11.66], [2.186, 6.815, 11.66], [2.186, 2.272, 11.66], [2.186, 11.359, 11.66], [0.0, 4.544, 11.66], [0.0, 6.815, 10.134], [2.186, 4.544, 10.134], [0.0, 11.359, 10.134], [2.186, 9.087, 10.134], [0.0, 2.272, 10.134], [0.0, 4.544, 8.489], [2.186, 2.272, 8.489], [0.0, 9.087, 8.489], [2.186, 6.815, 8.489], [0.0, 0.0, 8.489], [0.0, 2.272, 7.092], [0.0, 11.359, 7.092], [0.0, 6.815, 7.092], [2.186, 4.544, 7.092], [2.186, 9.087, 7.092]]}}, {"contact_thickness": "7 planes", "contact_strains": [0.0163, -0.0221], "area_A2": 49.66, "weight": 0.5, "values": {"electron_barrier_eV": -0.849, "hole_barrier_eV": 1.287, "work_function_of_slab_underside_eV": 4.206, "vacuum_level_change_on_adding_sheet_eV": 0.245, "rigid_work_of_separation_J_per_m2": 4.0, "spacing_between_outer_planes_A": 1.862}, "largest_force_eV_per_A": 0.014, "structure_from_learned_potential": {"cell_A": [[4.372, 0.0, 0.0], [-2.186, 11.359, 0.0], [0.0, 0.0, 33.505]], "symbols": ["Bi", "Bi", "Te", "Te", "Te", "Bi", "Bi", "Te", "Te", "Te", "Bi", "Bi", "Te", "Te", "Te", "W", "W", "W", "W", "W", "W", "W", "W", "W", "W", "W", "W", "W", "W", "W", "W", "W", "W", "W", "W", "W", "W", "W", "W", "W", "W", "W", "W", "W", "W", "W", "W", "W", "W", "W"], "positions_A": [[2.197, 13.547, 24.912], [2.19, 15.954, 21.022], [4.374, 14.459, 22.416], [2.187, 13.309, 18.247], [2.189, 16.0, 26.504], [4.376, 17.262, 24.657], [4.381, 20.404, 20.518], [6.561, 18.46, 22.63], [4.37, 16.026, 18.221], [4.377, 19.681, 26.369], [2.192, 21.032, 24.575], [2.189, 21.94, 18.83], [4.377, 22.34, 22.668], [2.185, 18.751, 18.241], [2.19, 23.483, 26.433], [2.189, 2.458, 16.423], [-0.0, 0.029, 16.297], [2.186, 6.731, 16.361], [-0.001, 4.336, 16.409], [0.002, 9.16, 16.265], [2.187, 0.031, 14.829], [2.188, 9.089, 14.823], [2.186, 4.554, 14.795], [0.001, 2.262, 14.788], [0.0, 6.796, 14.831], [0.0, 9.087, 13.215], [2.186, 6.815, 13.215], [2.186, 2.272, 13.215], [2.186, 11.359, 13.215], [0.0, 4.544, 13.215], [0.0, 6.815, 11.624], [2.186, 4.544, 11.624], [0.0, 11.359, 11.624], [2.186, 9.087, 11.624], [0.0, 2.272, 11.624], [0.0, 4.544, 10.063], [2.186, 2.272, 10.063], [0.0, 9.087, 10.063], [2.186, 6.815, 10.063], [0.0, 0.0, 10.063], [0.0, 2.272, 8.408], [0.0, 11.359, 8.408], [0.0, 6.815, 8.408], [2.186, 4.544, 8.408], [2.186, 9.087, 8.408], [2.186, 11.359, 7.0], [0.0, 9.087, 7.0], [0.0, 4.544, 7.0], [2.186, 2.272, 7.0], [2.186, 6.815, 7.0]]}, "structure_after_dft": {"cell_A": [[4.372, 0.0, 0.0], [-2.186, 11.359, 0.0], [0.0, 0.0, 33.505]], "symbols": ["Bi", "Bi", "Te", "Te", "Te", "Bi", "Bi", "Te", "Te", "Te", "Bi", "Bi", "Te", "Te", "Te", "W", "W", "W", "W", "W", "W", "W", "W", "W", "W", "W", "W", "W", "W", "W", "W", "W", "W", "W", "W", "W", "W", "W", "W", "W", "W", "W", "W", "W", "W", "W", "W", "W", "W", "W"], "positions_A": [[2.192, 13.487, 24.742], [2.19, 15.865, 20.924], [4.377, 14.425, 22.365], [2.184, 13.36, 18.244], [2.191, 15.976, 26.268], [4.377, 17.259, 24.443], [4.372, 20.402, 20.375], [6.564, 18.441, 22.421], [4.372, 16.029, 18.23], [4.379, 19.668, 26.162], [2.192, 21.033, 24.396], [2.189, 22.067, 18.716], [4.379, 22.356, 22.509], [2.186, 18.724, 18.227], [2.192, 23.432, 26.271], [2.186, 2.471, 16.43], [0.001, 0.009, 16.337], [2.187, 6.721, 16.376], [-0.001, 4.348, 16.426], [-0.001, 9.165, 16.292], [2.186, 0.031, 14.856], [2.186, 9.083, 14.85], [2.186, 4.544, 14.828], [-0.0, 2.258, 14.83], [-0.0, 6.795, 14.858], [0.0, 9.087, 13.251], [2.186, 6.815, 13.251], [2.186, 2.272, 13.251], [2.186, 11.359, 13.251], [0.0, 4.544, 13.251], [0.0, 6.815, 11.683], [2.186, 4.544, 11.683], [0.0, 11.359, 11.683], [2.186, 9.087, 11.683], [0.0, 2.272, 11.683], [0.0, 4.544, 10.111], [2.186, 2.272, 10.111], [0.0, 9.087, 10.111], [2.186, 6.815, 10.111], [0.0, 0.0, 10.111], [0.0, 2.272, 8.49], [0.0, 11.359, 8.49], [0.0, 6.815, 8.49], [2.186, 4.544, 8.49], [2.186, 9.087, 8.49], [2.186, 11.359, 7.082], [0.0, 9.087, 7.082], [0.0, 4.544, 7.082], [2.186, 2.272, 7.082], [2.186, 6.815, 7.082]]}}], "notes_on_the_results": {"notes": ["in the slab's own method the sheet's conduction edge lies at −0.07 eV from the Fermi level, so with 0.1 eV of smearing electrons enter that band and hold the Fermi level there; the electron barrier uses HSE06's edge with its spin–orbit shift, which lies at −0.79 eV from that one", "a negative electron barrier means that there is none, and its size is overstated, by up to 0.79 eV, since in the slab's own method, which has no spin–orbit coupling, that band begins to fill so much later", "a bond in the sheet has changed by over 10%, so the barriers only say where the free sheet's edges would lie"]}, "run_times": ["starting structure from the learned potential PET-MAD, 2 runs (45 to 50 atoms): 40 to 71 s each on 16 vCPUs (AMD EPYC, Intel Xeon).", "r²SCAN+rVV10 relaxation in our DFT code, 2 runs (45 to 50 atoms): 212 to 256 s each on 16 vCPUs (AMD EPYC).", "r²SCAN+rVV10 single point in our DFT code, 2 runs (45 to 50 atoms): 222 to 242 s each on 16 vCPUs (Intel Xeon).", "r²SCAN+rVV10 single points on the whole and its two parts in our DFT code, 2 runs (45 to 50 atoms): 146 to 248 s each on 16 vCPUs (AMD EPYC, Intel Xeon).", "HSE06 run on the free sheet of Bi₂Te₃ for its spin–orbit shifts, without the coupling, started from r²SCAN, in our DFT code (5 atoms): 61 s on 16 vCPUs (Intel Xeon).", "HSE06 run on the free sheet of Bi₂Te₃ for its spin–orbit shifts, with the coupling, started from r²SCAN, in our DFT code (5 atoms): 1,877 s on 16 vCPUs (Intel Xeon)."]}